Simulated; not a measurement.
{"formula": "Ba2Co(OH)6", "space_group": "P2_1/c", "property": "altermagnetism and spin splitting", "method": {"name": "r²SCAN+U (U = 2.3 eV on Co)", "program": "dft", "known_error": "Its classing of a given order agreed with a second analysis for all 137 antiferromagnets in our tests, and r²SCAN overstated the largest splitting by 40% in the one metal that we set against photoemission (Yang et al., arXiv:2405.12575)."}, "notes": ["These values belong to the calculated collinear order, which may well not be the real one, and another order would have others.", "A mean splitting is over a k-mesh with points where symmetry allows no splitting, which in our tests made it typically 5% too low, and can hide most of a small one.", "The remaining notes are on the crystal's structure and ground state.", "In our tests on oxides, the gap in r²SCAN with a U missed measured ones by 0.5 eV on average, and was about as often too wide as too narrow.", "r²SCAN+U can choose the wrong magnetic order, or give one to a crystal that really has none."], "caution": "Some of these results are doubtful; see the notes after them.", "values": {"is_altermagnet": true, "largest_spin_moment_within_a_sphere_μB": 2.61, "wave_type": "d", "mean_splitting_in_the_top_1_eV_of_filled_states_eV": 0.013, "mean_splitting_in_the_bottom_1_eV_of_empty_states_eV": 0.02, "largest_splitting_in_those_filled_states_eV": 0.062, "is_clearly_below_other_sorts_of_order": false, "best_other_order_less_best_altermagnet_meV_per_magnetic_atom": 0.2}, "structure": {"cell": {"a": 5.984, "b": 6.295, "c": 10.349, "beta": 124.94}, "sites": [["Ba", "4e", 0.2694, 0.0602, 0.7474], ["Co", "2a", 0, 0, 0], ["O", "4e", 0.1645, 0.0137, 0.2433], ["O", "4e", 0.2184, 0.7263, 0.0352], ["O", "4e", 0.3499, 0.2111, 0.0425], ["H", "4e", 0.2739, 0.1733, 0.4675], ["H", "4e", 0.3217, 0.5753, 0.8114], ["H", "4e", 0.3106, 0.7219, 0.9832]], "relaxed_in": "r²SCAN+U (U = 2.3 eV on Co)", "starting_structure": "a measured one from the Crystallography Open Database"}, "ground_state": {"method": "r²SCAN+U", "program": "dft", "energy_above_hull_meV_per_atom": 0, "magnetic_order": "antiferromagnetic"}, "notes_on_the_results": {"notes": ["In the calculated order, spins are parallel out to 5.98 Å, and opposed in all of the Co–Co pairs at 6.06 Å and in all at 6.08 Å. The real crystal's pattern can be another.", "It is an altermagnet, of d-wave type. No translation or inversion takes one spin's atoms to the other's, but a twofold screw rotation does. So the two spins' bands are split, with a sign that changes across two surfaces through Γ. Of the orders that were searched, the best that isn't an altermagnet lies within 0.5 meV per Co of it, which is too close to rank. That compares the best order of each sort on the structure and k-points of the search's rougher runs, and so leaves out what each gains by relaxing. An order that alternates from cell to cell is no altermagnet. For each of the 7 distinct ways to double the cell, the one that is most like this order was also run, with no atom moved from this order's own relaxed structure. The lowest of those, which alternates across the (110) planes, lies within 0.5 meV per Co of it, which is too close to rank. The energy that is given for the best other order counts the lowest of the doubled cells too.", "The splittings leave out spin–orbit coupling, and are between each band and the same band of the other spin at its k-point. The largest splitting found in the top 1 eV of the filled states is 0.062 eV, between −0.09 and −0.02 eV from the valence top, at a point near k = (0.29, 0.25, −0.24). Bands are paired in order of energy, which understates a splitting where they cross. Here k is in the reciprocal axes of the conventional cell."]}, "run_times": {"this_property": ["r²SCAN+U single point, 8 runs (spin-polarised): from 17 s (30 atoms, 64 k-points) to 76 s (60 atoms, 32 k-points) on 16 vCPUs, summing to 5.2 min."]}}